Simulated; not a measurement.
{"formula": "Mn6Ni16As7", "space_group": "Fm-3m", "property": "magnetic ground state among collinear orders", "method": {"name": "r²SCAN", "program": "dft", "known_error": "On metals of V to Ni other than oxides and halides in our tests, it told rightly whether a magnet has a net moment or is an antiferromagnet in 82 of 96, made strong magnets' net moments 14% too large on average, and gave moments to 13 of 22 that have no magnetic order. Its competing phases and elements may have used any of our builds. Put on one zero, their energies agreed within 0.13 meV per atom in nine of ten, but about one magnetic run in fifty ended in another state."}, "notes": ["The moments are spins alone, and a site's is that within a sphere whose radius is about 0.4 of its atom's shortest bond.", "A label such as Ni1 counts that element's sites, in the structure's order.", "Moments that are too large can reverse the polarisation's sign, as they do in iron.", "In our tests r²SCAN made most magnetic metals' net moments too large, a few by over half. A weak moment can be several times too large, and even a large one may not be real."], "caution": "Some of these results are doubtful; see the notes after them.", "structure": {"cell": {"a": 11.264}, "sites": [["Mn", "24e", 0.3138, 0, 0], ["Ni", "32f", 0.1178, 0.1178, 0.1178], ["Ni", "32f", 0.3343, 0.3343, 0.3343], ["As", "4a", 0, 0, 0], ["As", "24d", 0, 0.25, 0.25]], "relaxed_in": "r²SCAN", "starting_structure": "a measured one from the Crystallography Open Database"}, "values": {"magnetic_order": "ferromagnetic", "kind_of_order_is_decided_in_this_method": false, "net_moment_μB_per_formula_unit": 25.78, "magnetisation_T": 0.84, "site_moments_μB": {"Mn": 3.93, "Ni1": 0.08, "Ni2": 0.23}, "spin_polarisation_at_fermi_level_percent": -39, "list_of_orders": [{"order": "parallel spins", "energy_meV_per_magnetic_atom": 0}, {"order": "spins opposed in 2/3 of the Mn–Mn pairs at 2.97 Å and none at 5.00 Å", "energy_meV_per_magnetic_atom": 11.3}, {"order": "spins opposed in none of the Mn–Mn pairs at 2.97 Å and 2/3 at 5.00 Å", "energy_meV_per_magnetic_atom": 11.9}, {"order": "spins opposed in none of the Mn–Mn pairs at 2.97 Å and half at 5.00 Å", "energy_meV_per_magnetic_atom": 19.2}]}, "ground_state": {"method": "r²SCAN", "program": "dft", "energy_above_hull_meV_per_atom": 4}, "notes_on_the_results": {"notes": ["By their coarse meshes of k-points, the list's energies can be several meV off.", "The polarisation is averaged over about 0.1 eV, and is negative since it favours the minority spin.", "The magnetic order is undecided, since the lowest states are too close to rank with confidence. One of them has opposed spins and no net moment, and the values are for another.", "This is the lowest state found from 11 collinear starts. The list's distances and energies, per Mn, are from rougher runs with fewer k-points, on the structure relaxed from parallel spins. With the two compared states relaxed and with the full k-points, the best other state lies 3.3 meV per Mn higher. The list leaves out further states, from +26 up."]}}